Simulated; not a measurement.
{"formula": "Mg2Pt5B", "space_group": "I4mm", "property": "Bader charges", "method": {"name": "r²SCAN, with Bader's analysis of the density", "program": "our DFT code", "known_error": "In our tests on over 100 crystals, our DFT code's and VASP's mean charges of an element differed by 0.01 e in the median, and by about 0.3 e at most, in perchlorates, where our DFT code's match a calculation with all the electrons."}, "notes": ["Sites are numbered by element in the order of the structure's list, and are given only where an element's atoms differ by 0.05 e or more.", "A Bader charge is not an oxidation state: in a salt it's usually smaller, and in an alloy it also counts how the atoms share the space.", "Our own script averages the atoms' charges, and gives any maximum of the density on a bond between two like atoms of a non-metal or metalloid to those atoms.", "Electrons between the atoms, as in an electride, count as an atom's unless the density has a maximum there.", "The values leave out spin–orbit coupling."], "structure": {"cell": {"a": 5.604, "c": 8.042}, "sites": [["Mg", "4b", 0, 0.5, 0], ["Pt", "2a", 0, 0, 0.0081], ["Pt", "8c", 0.242, 0.242, 0.2506], ["B", "2a", 0, 0, 0.7439]], "relaxed_in": "r²SCAN", "starting_structure": "a calculated one from the Alexandria database"}, "values": {"mean_charges_e": {"Mg": 1.65, "Pt": -0.78, "B": 0.58}, "charges_of_unlike_sites_e": {"Pt1": -0.73, "Pt2": -0.79}, "mean_basin_volumes_Å3": {"Mg": 5.6, "Pt": 21.7, "B": 6.4}}, "ground_state": {"method": "r²SCAN", "program": "our DFT code", "energy_above_hull_meV_per_atom": 34, "magnetic_order": "none"}, "run_times": {"this_property": ["Our DFT code, r²SCAN single point with Bader charges (8 atoms, 9×9×9 k-mesh): 30 s on 4 vCPUs (AMD EPYC)."]}}